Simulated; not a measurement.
{"formula": "Ba2ScPd4Sn3", "space_group": "P-4m2", "property": "relaxed structure and formation energy", "method": {"name": "r²SCAN", "program": "dft", "known_error": "On alloys and other crystals with few anions or none in our tests, it missed measured formation enthalpies by 0.05 eV per atom and volumes by 1.5% on average. Its competing phases and elements may have used any of our builds. Put on one zero, their energies agreed within 0.13 meV per atom in nine of ten, but about one magnetic run in fifty ended in another state."}, "notes": ["A learned potential took the relaxation's first steps, and DFT finished it. No distortion of lower symmetry was looked for, except any that an order of spins or orbitals brings, so the crystal may be unstable against one.", "The values with spin–orbit coupling rest on a further run, with no atom moved. All the others leave it out.", "The hull is built from a list of measured and predicted phases of these elements, in the same method. Most of those were relaxed by a learned potential and then loosely by DFT, which in a few left the potential's cell as it was.", "In our tests the cohesive energies of 22 transition metals missed by 0.4 eV per atom on average, and a compound carries its elements' errors in proportion.", "The states at the Fermi level are averaged over about 0.1 eV.", "A label such as Pd1 counts that element's sites, in the structure's order.", "Our list of phases has no other structure of this formula, so none was compared.", "r²SCAN puts grey tin, the reference for Sn, about 0.1 eV per atom too far below white tin, the metal (against the real difference in Mehl et al., arXiv:2010.07168). So a metal's formation energy can be about 0.1 eV too high for each Sn atom, as our fit to measured intermetallics also finds, with a wide scatter. That changes its energy above the hull only where elemental Sn is a competing phase."], "values": {"formation_energy_eV_per_atom": -0.77, "energy_above_hull_meV_per_atom": 84, "cohesive_energy_eV_per_atom": 4.2, "band_gap_eV": 0.0, "states_at_fermi_level_per_eV_per_atom": 0.53, "unenhanced_sommerfeld_coefficient_mJ_per_K2_per_mol_of_atoms": 1.24, "density_g_per_cm3": 7.51, "volume_Å3_per_atom": 24.36, "magnetic_order": "none", "formation_energy_with_spin_orbit_eV_per_atom": -0.767, "band_gap_with_spin_orbit_eV": 0.0, "states_at_fermi_level_with_spin_orbit_per_eV_per_atom": 0.53, "dimensions_of_bonding": 3, "is_polar": false, "nearest_neighbours_Å": {"Pd–Sn": 2.69, "Sc–Pd": 2.77, "Ba–Sn": 3.56}, "neighbours": {"Ba": "6 Sn (4 at 3.56 and 2 at 3.73 Å), 8 Pd (4 at 3.57 and 4 at 3.58 Å) and 2 Sc at 3.73 Å [1 more Sn at 4.04 Å]", "Sc": "4 Pd at 2.77 Å, 4 Sn at 3.30 Å and 4 Ba at 3.73 Å [distorted cuboctahedron]", "Pd1 and Pd2": "4 Sn at 2.69 Å, 4 Pd at 3.30 Å and 4 Ba at 3.57 Å", "Pd3": "3 Sn (1 at 2.76 and 2 at 2.77 Å), 2 Sc at 2.77 Å and 4 Ba at 3.58 Å", "Sn1": "4 Pd at 2.77 Å, 4 Sc at 3.30 Å and 4 Ba at 3.73 Å [distorted cuboctahedron]", "Sn2": "5 Pd (4 at 2.69 and 1 at 2.76 Å) and 4 Ba at 3.56 Å [1 more Ba at 4.04 Å]"}, "lowest_mixture_of_other_formulas": [{"formula": "BaPdSn", "space_group": "P2_1/c", "share_of_atoms": 0.6, "formation_energy_eV_per_atom": -0.83, "structure_is_from": "OQMD"}, {"formula": "ScPd2Sn", "space_group": "Fm-3m", "share_of_atoms": 0.4, "formation_energy_eV_per_atom": -0.888, "structure_is_from": "the Materials Project"}], "energy_above_that_mixture_meV_per_atom": 84}, "structure": {"cell": {"a": 4.661, "c": 11.213}, "sites": [["Ba", "2g", 0, 0.5, 0.2592], ["Sc", "1a", 0, 0, 0], ["Pd", "1c", 0.5, 0.5, 0.5], ["Pd", "1d", 0, 0, 0.5], ["Pd", "2g", 0, 0.5, 0.8661], ["Sn", "1b", 0.5, 0.5, 0], ["Sn", "2g", 0, 0.5, 0.6197]], "relaxed_in": "r²SCAN", "before_relaxation": {"source": "a calculated one from the Alexandria database", "space_group": "P-4m2", "cell": {"a": 4.694, "c": 11.284}, "sites": [["Ba", "2g", 0, 0.5, 0.2591], ["Sc", "1a", 0, 0, 0], ["Pd", "1c", 0.5, 0.5, 0.5], ["Pd", "1d", 0, 0, 0.5], ["Pd", "2g", 0, 0.5, 0.8664], ["Sn", "1b", 0.5, 0.5, 0], ["Sn", "2g", 0, 0.5, 0.6199]]}}, "notes_on_the_results": {"notes": ["The formation energy is relative to bcc Ba, hcp Sc (ferromagnetic in r²SCAN, unlike the real metal; the moments lower that metal by about 40 meV per Sc atom), fcc Pd (ferromagnetic in r²SCAN, unlike the real metal; the moments lower that metal by about 10 meV per Pd atom) and grey Sn.", "No lower state came from starting with parallel spins."]}, "run_times": {"relaxation_and_ground_state": ["The learned potential PET-MAD, first guess at the structure, which DFT may not use (10 atoms): 19 s on 4 vCPUs (AMD EPYC).", "r²SCAN single point, 5 runs (10 atoms): from 11 s (128 k-points, light settings) to 51 s (384 k-points) on 4 vCPUs, summing to 1.9 min.", "r²SCAN relaxation (10 atoms, 192 k-points, 5 steps): 13 s on 16 vCPUs (Intel Xeon).", "r²SCAN single point with band energies (10 atoms, 196 k-points, bands at 101 k-points): 13 s on 16 vCPUs (AMD EPYC).", "r²SCAN single point with density of states (10 atoms, 147 k-points, 1,176-point k-mesh for the density of states): 20 s on 16 vCPUs (AMD EPYC).", "r²SCAN+SOC single point with density of states (10 atoms, 147 k-points, 1,176-point k-mesh for the density of states): 45 s on 16 vCPUs (AMD EPYC).", "Together these used 33 vCPU-minutes."]}}